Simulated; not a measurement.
{"fragment": "O", "formula": "O", "face": "PtSi(011)", "about": "Part of a network of reactions for the thermal atomic layer deposition of PtSi on itself. The slab was cut from the crystal at rev-vdW-DF2's lattice (a = 5.657, b = 3.626, c = 5.967 Å), and is 8.2 Å thick, with its lowest 50% of atoms held and Si outermost. In rev-vdW-DF2 it had the lowest surface energy of 37 endings of 9 low-index faces that aren't polar, each in its smallest cell, at chemical potentials midway between those of the film's equilibria with its two neighbouring solids. In rev-vdW-DF2's tests of this slab with Cl, CO and an adatom, a finer k-mesh than the energies' moved an energy of adsorption by up to 0.02 eV (1.4%), and more held layers by 0.11 eV (9.7%), where the percentages are of those energies' mean size.", "method": "Plane-wave PAW DFT. rev-vdW-DF2 made the structures and vibrations, from starts that learned potentials proposed, and r²SCAN+rVV10, optB88-vdW and RPBE are single points on those structures. optB88-vdW is close kin to rev-vdW-DF2, so their agreement shows little, and RPBE has no dispersion, so it binds large fragments too weakly. A star marks what is adsorbed. Each fragment is alone in its cell on a clean face, where a film that grows is crowded and rough. Energies are electronic, with no zero-point energy unless they say so. The slab is Pt48Si48, with its lowest 48 atoms held, in a cell of 1.58 nm² by 22.5 Å, with a dipole correction. Its k-mesh is 2×2 shifted for structures and 2×2 shifted for energies, which are extrapolated from a Gaussian smearing of 0.2 eV. Each energy had a search for lower electronic states. rev-vdW-DF2's also tested for a magnet, and the other methods have spin only where it found one. Free molecules and solids were relaxed in rev-vdW-DF2 too, in cells and meshes of their own, and each method has one cutoff for them and the slab. Atoms count as bonded within 1.22 times the sum of their covalent radii plus 0.1 Å, and hollows of different stacking aren't told apart. Wavenumbers are with the slab held still, so by the reduced mass the stretch of a bond to one of its atoms is too low, by up to about half where that atom is much the lighter.", "search": "The learned potential PET-MAD relaxed 32 starts, which were made by docking it at random sites. Another learned potential relaxed 48 more starts. DFT relaxed 3 of the proposed structures.", "known_errors": ["Against 9 binding energies of H, O and small molecules on Ru, Rh and Ir, derived from measurements, the mean absolute error was 0.33 eV (29% of the mean size) in rev-vdW-DF2, 0.49 (43%) in r²SCAN+rVV10, 0.33 (29%) in optB88-vdW and 0.29 (25%) in RPBE. In rev-vdW-DF2, all of them were too strong. RPBE's error is mostly that of NH₃ and two alkanes, which it binds too weakly or not at all. In rev-vdW-DF2, 7 differences between them of over 0.2 eV (0.61 on average) were 25% off, and 100% had the right sign. So rev-vdW-DF2 missed our pass mark (0.2 eV and 25%, with differences under 50% off and 85% right in sign). Trends between faces are barely tested. No measured case had a halogen, a precursor or a large ligand, or was on Mo or a compound.", "A random 75 early fragments were searched again, about three times as hard and from another seed. In rev-vdW-DF2 that found a state over 0.1 eV lower (3% of a mean formation energy) in 6 of them, by at most 0.8 eV. The larger ones among them had had about 50 to 65 starts on PET-MAD, where later ones have 112."], "formation_energy_eV": {"reaction": "H2O(g) → O* + H2(g)", "rev-vdW-DF2": -0.41, "r²SCAN+rVV10": -0.51, "optB88-vdW": -0.56, "RPBE": -0.14, "range": "0.42 eV, 104% of their mean size (0.15 eV without RPBE)", "signs": "agree"}, "in_rev-vdW-DF2": {"bonded": "O to 2 Si", "bonds_to_the_slab_Å": {"O1–Si(s)": [1.67, 1.74]}, "bader_charge_e": -1.58, "work_function_eV": {"clean": 5.07, "with_it": 5.14}, "largest_move_of_a_slab_atom_Å": 1.6, "wavenumbers_cm-1": "196 479 633", "poses_and_their_eV_above_it_on_the_structures_mesh": [["O to 2 Si", 0.0], ["O to 2 Si", 0.03], ["O to 1 Si", 0.15]], "structure_Å": "O1 0.00 0.00 1.40; Si(s) 0.56 1.57 0.88; Si(s) -0.48 -0.54 -0.12"}, "notes_on_the_results": {"doubts": ["It moves an atom of the slab by 1.6 Å, so it doesn't simply lie on the face as that was cut."]}, "run_times": ["a search for a fragment's poses with the learned potential PET-MAD (97 atoms): 80 s on 16 vCPUs (AMD EPYC).", "relaxations with a learned potential, and not DFT (97 atoms): 5 s on one shared H100.", "rev-vdW-DF2 relaxation of a slab, 4 runs (96 to 97 atoms): 43 to 80 s each on 16 vCPUs (AMD EPYC).", "rev-vdW-DF2 single point on a slab, with a search for lower electronic states, 3 runs (96 to 97 atoms): 43 to 395 s each on 16 vCPUs (AMD EPYC).", "r²SCAN+rVV10 single point on a slab, with a search for lower electronic states, 2 runs (96 to 97 atoms): 164 to 204 s each on 16 vCPUs (AMD EPYC, Intel Xeon).", "optB88-vdW single point on a slab, with a search for lower electronic states, 2 runs (96 to 97 atoms): 54 to 85 s each on 16 vCPUs (AMD EPYC, Intel Xeon).", "RPBE single point on a slab, with a search for lower electronic states, 2 runs (96 to 97 atoms): 27 to 36 s each on 16 vCPUs (AMD EPYC).", "rev-vdW-DF2 force constants of an adsorbate by finite differences in the DFT code (97 atoms): 110 s on 16 vCPUs (AMD EPYC)."]}